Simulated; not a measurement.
{"formula": "Co4Pt5", "space_group": "I4/mmm", "property": "optical response and colour of a metal", "method": {"name": "r²SCAN", "program": "dft", "known_error": "In our tests on 21 metals, its reflectance near 633 nm missed the measured one by 4 percentage points in the median, but by 19 to 28 in copper, TiN and AuAl₂, and in an earlier test by 38 in VN."}, "notes": ["The spectrum is that of independent particles, without local fields or spin–orbit coupling. The free electrons' damping isn't calculated, but taken as 0.1 eV. The transitions between bands are smeared by 0.1 eV, and their lifetimes, which would smooth peaks and dips, are left out.", "A reflectance is a flat surface's at normal incidence, and the colour is that of its mirror reflection in daylight. They and ε are means over polarisations. The film is free-standing and has that mean ε, and the sunlight is AM1.5G. The sphere is far smaller than the wavelength, and a value for a range is a mean over photon energy.", "These are the figures of the magnetic order that is given, and can change much with that order. The plasma energy and colour can be far off if the moments are false.", "The lowest plasmon is taken as the first energy at which ε₁ rises through zero with an ε₂ under 2, or under 5 if that zero is sharp.", "The remaining notes are on the crystal's structure and ground state.", "r²SCAN puts the magnetic metals Cr, Fe and Co too low in energy beside many of their compounds, so one that has been made can seem unstable, most of all where that element is among its competing phases.", "r²SCAN can give a metal moments that are too large, or that the real one lacks, and can choose the wrong order."], "values": {"unscreened_plasma_energy_of_free_electrons_eV": 5.38, "least_unscreened_plasma_energy_over_polarisations_eV": 5.06, "polarisation_of_plasmon_and_onset": "along c", "lowest_plasmon_eV": null, "interband_onset_eV": null, "reflectance_percent": {"450 nm": 67, "550 nm": 70, "633 nm": 72, "650 nm": 72}, "permittivity_at_633_nm": {"ε1": -18, "ε2": 27}, "interband_ε2": {"0.5 eV": 144, "0.75 eV": 100, "1 eV": 71, "1.25 eV": 53, "1.5 eV": 36, "2 eV": 25, "3 eV": 12, "5 eV": 5.7}, "plasmonic_quality_−ε1/ε2_at_633_nm": 0.66, "colour_CIELAB": {"L*": 87, "a*": 0, "b*": 3, "C*": 3}, "sunlight_absorbed_by_an_opaque_piece_percent": 26, "daylight_through_a_10_nm_film_percent": 16, "width_of_hyperbolic_range_eV": 0.0, "absorption_of_a_small_sphere_in_water_um2_per_um3": {"400 to 700 nm": 12, "700 to 1350 nm": 2.5}, "mean_interband_ε2_from_800_to_2500_nm": 75}, "structure": {"cell": {"a": 7.987, "c": 3.822}, "sites": [["Co", "8i", 0.3517, 0, 0], ["Pt", "2a", 0, 0, 0], ["Pt", "8h", 0.3294, 0.3294, 0]], "relaxed_in": "r²SCAN", "starting_structure": "a calculated one from the Alexandria database"}, "ground_state": {"method": "r²SCAN", "program": "dft", "energy_above_hull_meV_per_atom": 48, "magnetic_order": "ferromagnetic"}, "notes_on_the_results": {"notes": ["The free electrons' plasma energy is 5.38 eV (5.1 across c and 6.0 along c). The plasmon is given for light polarised along c, where the crystal conducts best. That polarisation's ε₁ first rises through zero at 7.15 eV, but with an ε₂ of 4.1 that is too damped to count as a plasmon. With such a loss a zero counts only if its width is under a fifth of its energy, and this one's width is 6.56 eV. That polarisation has no plasmon up to 24 eV.", "For light polarised along c, the ε₂ of the transitions between bands is already over 1 at 0.3 eV, the lowest energy that is looked at, so no onset is given.", "The absorption of a small sphere of it in water has no strong, clear peak between 0.5 and 5 eV, but rises to 94 μm² per μm³ by 5 eV. The sphere's plasmon needs ε₁ near −3.5 and a small ε₂.", "From 7.16 eV to 7.37 eV, ε₁ is negative for one polarisation and positive for another, and that is the widest of several such stretches. But to count as hyperbolic it has to be larger in size than ε₂ in both, and no such range is 0.05 eV wide. Within that stretch it comes nearest at 7.23 eV, where ε is −0.10 + 4.1i across c and 0.10 + 4.1i along c.", "The remaining notes are on the crystal's structure and ground state.", "Another structure of this formula, one from Alexandria in space group I4/mmm too but with its atoms arranged differently, lies 9 meV per atom below the crystal."]}, "run_times": {"this_property": ["r²SCAN single point with independent-particle optics (9 atoms, 1,296 k-points, 84 empty bands, spin-polarised): 48 min on 16 vCPUs (AMD EPYC)."]}}